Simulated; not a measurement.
{"formula": "Rb2AgNbSe4", "space_group": "Fddd", "property": "refractive index and optical absorption", "method": {"name": "r²SCAN+rVV10 by independent particles, moved to HSE06's gap, without excitons, local fields, phonons or spin–orbit coupling", "program": "dft", "known_error": "In our tests on 54 crystals with direct gaps over 1.2 eV, it missed the refractive index measured below the gap by 3% on average, while Abbe numbers were about a quarter too high, and absorption near the edge was often only half the measured."}, "notes": ["The onsets share the error of HSE06's gap. In our tests on nine compounds of Cu with an early transition metal, HSE06 was usually too wide, by 0.3 eV on average, and in two such oxides of Ag it was within 0.25.", "Coordinates of k are in the reciprocal axes of the conventional cell.", "The remaining notes are on the crystal's structure and ground state.", "r²SCAN+rVV10 puts Cu's and Ag's filled d levels too high, so such a compound's gap is typically 0.6 to 1.1 eV too narrow, and can close."], "values": {"refractive_index_at_long_wavelengths": 2.3, "electronic_permittivity": 5.28, "refractive_index_at_589_nm": 2.51, "refractive_index_at_589_nm_by_polarisation": {"along a": 2.59, "along b": 2.5, "along c": 2.44}, "birefringence_at_long_wavelengths": 0.113, "birefringence_at_589_nm": 0.148, "abbe_number": null, "onset_of_direct_absorption_at_1_per_μm_eV": 2.73, "onset_above_band_gap_eV": 0.13, "onset_of_direct_absorption_at_10_per_μm_eV": 2.98, "direct_absorption_at_589_nm_per_μm": 0, "efficiency_of_an_ideal_solar_cell_0.5_μm_thick_by_direct_absorption_percent": 8.1}, "structure": {"origin_choice": 2, "cell": {"a": 6.072, "b": 13.82, "c": 24.089}, "sites": [["Rb", "16g", 0.125, 0.125, 0.4435], ["Ag", "8a", 0.125, 0.125, 0.125], ["Nb", "8b", 0.125, 0.125, 0.625], ["Se", "32h", 0.0959, 0.2712, 0.9338]], "relaxed_in": "r²SCAN+rVV10", "starting_structure": "a measured one from the Crystallography Open Database"}, "ground_state": {"method": "r²SCAN+rVV10", "program": "dft", "energy_above_hull_meV_per_atom": 0, "magnetic_order": "none"}, "notes_on_the_results": {"notes": ["Every transition is moved up by 0.57 eV, which makes the least direct gap 2.65 eV, as in HSE06. The band gap in HSE06 is 2.60 eV, and without phonons nothing is absorbed between the two.", "The transition across r²SCAN+rVV10's least direct gap, at a point near k = (0.47, 0, 0), is weak: its Kane energy 2|p|²/m is 0.20 eV, as a mean over polarisations (0.00 along a, 0.59 along b and 0.00 along c). The first transition at that point whose mean Kane energy is 1 eV or more lies 1.13 eV higher.", "Some polarisation reaches 1 per μm at 2.66 eV, and at 2.94 eV all of them do, a spread of 0.28 eV. By axis, it is first reached at 2.94 eV along a, 2.66 eV along b and 2.81 eV along c.", "Up to 10 eV, the mean ε₂, smoothed, has 5 peaks, of which the lowest in energy and the most prominent are 4.9 at 3.3 eV, 5.9 at 4.4 eV, 6.8 at 5.3 eV and 4.3 at 6.4 eV.", "The mean index rises by 0.2460 from 656 to 486 nm, for an Abbe number of 6.1, which doesn't count, since the crystal absorbs at or near those wavelengths.", "Sunlight (AM1.5G) offers 5.0 mA/cm² above the band gap of 2.60 eV, of which a film 500 nm thick on a mirror, with no reflection at its front, absorbs 3.8. With only the radiative loss of a perfect absorber with that gap, a film's efficiency would be 8.1%."]}, "run_times": {"this_property": ["HSE06 single point with band energies (16 atoms, 24 k-points, bands at 2 k-points): 23 s on 32 vCPUs (AMD EPYC).", "r²SCAN+rVV10 single point with independent-particle optics, 2 runs (16 atoms, 40 k-points): 64 s (1 k-point for the optics, 41 empty bands) and 16 min (98 empty bands) on 4 vCPUs (AMD EPYC).", "Together these used 79 vCPU-minutes."]}}